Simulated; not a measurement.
{"formula": "SiS", "space_group": "Cmc2_1", "property": "Seebeck coefficient against doping and temperature", "of": {"carriers": "holes"}, "method": {"name": "Boltzmann equation at a constant relaxation time, on r²SCAN's bands with spin–orbit coupling and without rVV10", "program": "The DFT code and BoltzTraP2 26.3.1", "known_error": "In our tests on 18 doped crystals with gaps under 1 eV in r²SCAN, it missed 76 measured coefficients by 24 μV/K in the median, and nine in ten by under 100."}, "notes": ["BoltzTraP2 interpolated the bands from 296 k-points that symmetry leaves distinct, and misses further points near the edges by about 1 meV.", "The undoped values hang on the gap, and the coefficient above all on the assumption that electrons and holes have the same relaxation time. At 300 K they hold only for a perfect crystal, since a real one's defects can outnumber so few carriers.", "Each mass is that of one parabolic band with as many holes and the same conductivity or Seebeck coefficient. Those are of the holes alone, and count the undoped crystal's own among them.", "The values without an axis are for grains of all orientations side by side.", "While one sign of carrier conducts, the coefficient depends on how the relaxation time changes with energy, and not on its length. The second set of values has scattering in proportion to the density of states, which in doped crystals missed measurements by more, nearly always falling short, and sometimes had the wrong sign.", "The highest power factor is sought among the dopings of 10¹⁷ to 10²¹ per cm³ that give the coefficient the carriers' own sign, and leave the Fermi level within 0.5 eV of the gap.", "Doping only moves the Fermi level in the static crystal's bands, which is crude at 10²¹ per cm³. Phonon drag and polarons are left out, and whether the crystal can be so doped or so heated isn't calculated."], "caution": "Some of these results are doubtful; see the notes after them.", "values": {"net_doping_per_cm3": [1e+18, 1e+19, 1e+20, 1e+21], "seebeck_coefficient_microvolt_per_K": {"300 K": [469, 274, 102, 25], "600 K": [57, 325, 169, 49], "900 K": [-52, 99, 208, 71]}, "seebeck_coefficient_with_scattering_by_density_of_states_microvolt_per_K": {"300 K": [429, 236, 71, -1], "600 K": [-47, 268, 126, 13], "900 K": [-112, 11, 154, 31]}, "seebeck_coefficient_by_axis_microvolt_per_K": {"a": {"300 K": [499, 305, 125, 39], "600 K": [-213, 300, 203, 75], "900 K": [-207, -70, 239, 107]}, "b": {"300 K": [469, 273, 100, 0], "600 K": [370, 344, 161, 4], "900 K": [277, 305, 195, 14]}, "c": {"300 K": [468, 272, 100, 27], "600 K": [55, 324, 168, 51], "900 K": [-58, 94, 208, 73]}}, "conductivity_over_relaxation_time_1e18_per_ohm_m_s": {"300 K": [0.062, 0.62, 5.8, 39], "600 K": [0.21, 0.59, 5.4, 38], "900 K": [1.1, 1.2, 5.0, 36]}, "conductivity_over_relaxation_time_by_axis_1e18_per_ohm_m_s": {"a": {"300 K": [0.008, 0.081, 0.96, 12], "600 K": [0.068, 0.11, 1.0, 12], "900 K": [0.44, 0.37, 1.1, 13]}, "b": {"300 K": [0.03, 0.3, 2.8, 13], "600 K": [0.063, 0.27, 2.5, 12], "900 K": [0.26, 0.37, 2.2, 11]}, "c": {"300 K": [0.15, 1.5, 14, 90], "600 K": [0.48, 1.4, 13, 88], "900 K": [2.6, 2.7, 12, 85]}}, "undoped_seebeck_coefficient_microvolt_per_K": {"300 K": -111, "600 K": -79, "900 K": -70}, "undoped_seebeck_coefficient_with_scattering_by_density_of_states_microvolt_per_K": {"300 K": -297, "600 K": -157, "900 K": -125}, "undoped_seebeck_coefficient_by_axis_microvolt_per_K": {"a": {"300 K": -546, "600 K": -306, "900 K": -218}, "b": {"300 K": 433, "600 K": 314, "900 K": 270}, "c": {"300 K": -103, "600 K": -81, "900 K": -76}}, "undoped_conductivity_over_relaxation_time_1e18_per_ohm_m_s": {"300 K": 0.0025, "600 K": 0.21, "900 K": 1.1}, "undoped_conductivity_over_relaxation_time_by_axis_1e18_per_ohm_m_s": {"a": {"300 K": 0.00096, "600 K": 0.081, "900 K": 0.46}, "b": {"300 K": 0.00068, "600 K": 0.051, "900 K": 0.25}, "c": {"300 K": 0.006, "600 K": 0.49, "900 K": 2.7}}, "undoped_carriers_of_each_sign_per_cm3": {"300 K": 1.7e+16, "600 K": 1.5e+18, "900 K": 8.6e+18}, "fermi_level_below_the_valence_band_top_eV": {"300 K": [-0.08, -0.02, 0.08, 0.37], "600 K": [-0.18, -0.09, 0.05, 0.36], "900 K": [-0.19, -0.15, 0.01, 0.35]}, "conductivity_mass_in_electron_masses": {"300 K": [0.45, 0.46, 0.49, 0.73], "600 K": [0.5, 0.5, 0.53, 0.75], "900 K": [0.55, 0.55, 0.57, 0.78]}, "seebeck_mass_in_electron_masses": {"300 K": [0.83, 0.83, 0.79, 0.84], "600 K": [0.8, 0.8, 0.79, 0.83], "900 K": [0.79, 0.79, 0.79, 0.82]}, "highest_power_factor_over_relaxation_time_1e10_W_per_m_K2_s": {"300 K": 6.5, "600 K": 15, "900 K": 25}, "doping_at_that_power_factor_per_cm3": {"300 K": 5e+19, "600 K": 1e+20, "900 K": 3e+20}, "seebeck_coefficient_at_that_power_factor_microvolt_per_K": {"300 K": 152, "600 K": 150, "900 K": 147}, "gap_of_these_bands_eV": 0.35}, "structure": {"cell": {"a": 3.315, "b": 13.579, "c": 3.934}, "sites": [["Si", "4a", 0, 0.0483, 0], ["S", "4a", 0, 0.3506, 0.4758]], "relaxed_in": "r²SCAN+rVV10", "starting_structure": "a calculated one from the Alexandria database"}, "ground_state": {"method": "r²SCAN+rVV10", "program": "dft", "energy_above_hull_meV_per_atom": 76, "magnetic_order": "none"}, "notes_on_the_results": {"notes": ["The undoped crystal's own electrons and holes change the coefficient by 10 μV/K or more up to 10¹⁹ per cm³ at 600 K and up to 10¹⁹ at 900 K, and the second set's often at heavier doping and lower temperature too. Those values, of which some even have their sign reversed, hang on the gap, and on giving electrons and holes the same relaxation time. r²SCAN usually makes a gap too narrow. HSE06 gives these bands a gap of 0.83 eV.", "The bands have a gap of 0.35 eV, against a gap of 0.36 eV without spin–orbit coupling.", "Within 0.3 eV of their top, the valence bands have maxima at the zone-boundary point k = (0, 1, 0) (one valley). Here k is in the reciprocal axes of the conventional cell. Valleys with a barrier of under 15 meV between them count as one.", "The remaining notes are on the crystal's structure and ground state.", "In r²SCAN+rVV10, a gap as narrow as this crystal's is often half the real one, or less."]}, "run_times": {"this_property": ["r²SCAN single point, 2 runs (4 atoms): 5 s (144 k-points) and 6 s (450 k-points) on 4 vCPUs (AMD EPYC).", "r²SCAN single point with band energies, 2 runs (4 atoms, 280 k-points): 4 s (bands at 17 k-points) and 9 s (bands at 240 k-points) on 4 vCPUs (AMD EPYC).", "r²SCAN+SOC single point with band energies, 3 runs (4 atoms, 216 k-points): from 5 s (bands at 83 k-points) to 8 s (bands at 96 k-points) on 16 vCPUs (AMD EPYC), summing to 18 s.", "r²SCAN+SOC single point with band energies (4 atoms, 216 k-points, bands at 4 k-points): 11 s on 4 vCPUs (AMD EPYC).", "BoltzTraP2, band interpolation and Boltzmann transport (4 atoms, 6 bands, 296 irreducible k-points): 24 s on 4 vCPUs (Intel Xeon).", "BoltzTraP2, band interpolation and search for valleys (4 atoms, 6 bands, 296 irreducible k-points): 23 s on 4 vCPUs (Intel Xeon).", "Together these used 10 vCPU-minutes."]}}